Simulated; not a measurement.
{"formula": "CsV3O6(SeO3)2", "space_group": "P6_3", "property": "lattice thermal conductivity", "of": {"temperature_K": 600}, "method": {"name": "the phonons' Boltzmann equation with three-phonon, four-phonon and isotope scattering, and wave-like tunnelling between branches, on forces from r²SCAN", "program": "The DFT code, phono3py 4.13 and FourPhonon 1.3, with our own scripts for the force constants", "known_error": "In our test of r²SCAN near 300 K on 7 crystals with such strongly damped phonons, it was typically a factor of 1.4 from the measured value, and mostly too low."}, "notes": ["The conductivity is a mean over directions, for the perfect lattice as it is at 0 K, whether or not that survives to this temperature.", "The force constants were fitted to the forces in 48 randomly displaced supercells, with Born charges found by perturbation theory with r²SCAN.", "The strongest bonds set the cubic forces' share, which says little of a loosely held atom.", "The carriers' medians are weighted by the heat that each mode carries, and that of the free path needn't be the product of the other two. These medians follow whichever modes still carry the heat, so more scattering can raise them.", "Branches are counted from the lowest at each wavevector.", "The phonons' mesh has 147 wavevectors, and a listed mode's share of the heat is that of all its equivalent wavevectors together. The modes nearest Γ also stand for the longer waves that the mesh misses, so their shares, and those of the lowest frequencies, depend on the mesh.", "Tunnelling between branches is in the conductivity, and is left out of the shares of the heat and of the medians.", "An element's sites are numbered in the order in which the structure lists them.", "Wavevectors q are in the reciprocal axes of the conventional cell.", "The remaining notes are on the crystal's structure and ground state.", "In a chromate or an alkali metal's vanadate, the gap in r²SCAN can be too wide, as four were by 15 to 23% in our tests."], "caution": "Some of these results are doubtful; see the notes after them.", "values": {"conductivity_W_per_m_K": 1.3, "conductivity_by_axis_W_per_m_K": {"a": 1.5, "b": 1.5, "c": 0.78}, "isotopically_pure_conductivity_W_per_m_K": 1.3, "conductivity_in_100_nm_grains_W_per_m_K": 1.2, "conductivity_by_axis_within_one_100_nm_grain_W_per_m_K": {"a": 1.4, "b": 1.4, "c": 0.66}, "frequency_below_which_heat_is_carried_in_100_nm_grains_cm-1": {"50%": 46, "90%": 432}, "percent_of_heat_by_the_lowest_three_branches_in_100_nm_grains": 46, "lattice_thermal_diffusivity_mm2_per_s": 0.48, "isochoric_heat_capacity_MJ_per_m3_K": 2.63, "heat_carriers": {"median_free_path_nm": 9.0, "median_speed_km_per_s": 1.8, "median_lifetime_ps": 4.5, "percent_of_heat_capacity_that_carries_half_the_heat": 0.9}, "frequency_below_which_heat_is_carried_cm-1": {"50%": 45, "90%": 326}, "percent_of_heat_by_frequency_cm-1": {"0 to 100": 70, "100 to 200": 15, "200 to 300": 4, "300 to 400": 2, "400 to 500": 1, "500 to 600": 1, "600 to 700": 0, "700 to 800": 1, "800 to 900": 4, "over 900": 3}, "percent_of_heat_by_branch": {"1": 20, "2": 17, "3": 15, "4": 3, "5": 7, "6": 2, "7 to 108": 37}, "modes_that_carry_the_most_heat": [{"branch": 1, "at": "q = (1/7, 0, 1/3)", "equivalent_wavevectors": 12, "frequency_cm-1": 26, "speed_km_per_s": 1.8, "lifetime_ps": 13, "percent_of_heat": 6.2}, {"branch": 2, "at": "q = (1/7, 0, 1/3)", "equivalent_wavevectors": 12, "frequency_cm-1": 29, "speed_km_per_s": 2.4, "lifetime_ps": 6.7, "percent_of_heat": 5.8}, {"branch": 3, "at": "q = (0, 0, 1/3)", "equivalent_wavevectors": 2, "frequency_cm-1": 29, "speed_km_per_s": 2.7, "lifetime_ps": 22, "percent_of_heat": 5.4}, {"branch": 5, "at": "q = (1/7, 0, 1/3)", "equivalent_wavevectors": 12, "frequency_cm-1": 46, "speed_km_per_s": 2.8, "lifetime_ps": 4.6, "percent_of_heat": 5.3}, {"branch": 2, "at": "q = (1/7, 0, 0)", "equivalent_wavevectors": 6, "frequency_cm-1": 21, "speed_km_per_s": 2.8, "lifetime_ps": 9.7, "percent_of_heat": 4.8}, {"branch": 3, "at": "q = (1/7, 0, 0)", "equivalent_wavevectors": 6, "frequency_cm-1": 37, "speed_km_per_s": 4.2, "lifetime_ps": 3.8, "percent_of_heat": 4.5}, {"branch": 1, "at": "q = (1/7, 0, 0)", "equivalent_wavevectors": 6, "frequency_cm-1": 18, "speed_km_per_s": 2.4, "lifetime_ps": 11, "percent_of_heat": 4.0}, {"branch": 1, "at": "q = (1/7, 1/7, 1/3)", "equivalent_wavevectors": 12, "frequency_cm-1": 34, "speed_km_per_s": 1.7, "lifetime_ps": 8.2, "percent_of_heat": 2.5}], "heat_capacity_weighted_anharmonic_linewidth_percent_of_frequency": 4.2, "cubic_forces_at_classical_thermal_displacements_percent_of_harmonic": 20, "four_phonon_percent_of_heat_carrying_phonons_scattering": 15, "tunnelling_percent_of_conductivity": 38}, "structure": {"cell": {"a": 7.124, "c": 11.732}, "sites": [["Cs", "2b", "1/3", "2/3", -0.0063], ["V", "6c", 0.1225, 0.3331, 0.3115], ["Se", "2a", 0, 0, 0.0942], ["Se", "2b", "1/3", "2/3", 0.5323], ["O", "6c", 0.0819, 0.5377, 0.2856], ["O", "6c", 0.1164, 0.8663, 0.1572], ["O", "6c", 0.121, 0.8704, 0.8426], ["O", "6c", 0.1995, 0.7834, 0.471]], "relaxed_in": "r²SCAN", "starting_structure": "a measured one from the Crystallography Open Database"}, "ground_state": {"method": "r²SCAN", "program": "dft", "energy_above_hull_meV_per_atom": 0, "magnetic_order": "none"}, "notes_on_the_results": {"notes": ["The conductivity would be 13% higher without four-phonon scattering, and unchanged in the relaxation-time approximation.", "Our own correction for the longest sound waves, which phono3py's mesh samples poorly, gives 10% of the conductivity.", "The grains' walls are taken to scatter every phonon. The conductivity in grains includes 0.48 W/(m K) of tunnelling, which was calculated again with the walls' scattering added to the modes' widths. The values by axis within one grain include tunnelling.", "Tunnelling isn't calculated again for the mean values without four-phonon scattering and with one isotope of each element, but is held at 0.48 W/(m K).", "By the fitted force constants, the lowest optical mode at Γ is 48 cm⁻¹, moving the atoms mostly perpendicular to c, with 31% of its kinetic energy on O, 26% on V, 23% on Se (14% on Se2) and 20% on Cs; and the lowest mode of the waves that double the cell, at A, is 31 cm⁻¹, moving the atoms mostly perpendicular to c, with 30% of its kinetic energy on O, 24% on Se (13% on Se2 and 11% on Se1), 24% on V and 21% on Cs. Under 40 cm⁻¹ the fit can be off by tens of cm⁻¹, and can hide a weak instability. A mode can be low because its atoms are heavy, so these shares needn't show which atom is held most loosely.", "At 600 K its phonons are strongly damped. Heat then also shifts their frequencies, which is left out, and can change the value by a third or more.", "A separate calculation of its harmonic spectrum, by frozen waves, found no imaginary mode at its own wavevectors."]}, "run_times": {"this_property": ["Drawing of randomly displaced supercells: 3 s on 4 vCPUs (AMD EPYC).", "r²SCAN single point, 50 runs: from 8 s (108 atoms, 2 k-points) to 1.7 min (180 atoms, 4 k-points) on 16 vCPUs, summing to 21 min.", "r²SCAN single point, 2 runs (108 atoms, 1 k-point): 34 s each on 4 vCPUs (Intel Xeon).", "r²SCAN DFPT permittivity and Born charges with their ground state (36 atoms, 48 k-points, further k-points of its own for the field's response): 58 s on 16 vCPUs (Intel Xeon).", "phono3py and FourPhonon, phonon Boltzmann transport with three-phonon scattering and randomly sampled four-phonon processes, after a fit of force constants to given forces (36 atoms, 147 three-phonon q-points): 5.8 min on 16 vCPUs (AMD EPYC).", "Together these used 7.4 vCPU-hours."]}}